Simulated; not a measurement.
{"formula": "SrLa2Zn3", "space_group": "P4/mmm", "property": "Bader charges", "method": {"name": "r²SCAN, with Bader's analysis of the density", "program": "our DFT code", "known_error": "In our tests on over 100 crystals, our DFT code's and VASP's mean charges of an element differed by 0.01 e in the median, and by about 0.3 e at most, in perchlorates, where our DFT code's match a calculation with all the electrons."}, "notes": ["Sites are numbered by element in the order of the structure's list, and are given only where an element's atoms differ by 0.05 e or more.", "A Bader charge is not an oxidation state: in a salt it's usually smaller, and in an alloy it also counts how the atoms share the space.", "Our own script averages the atoms' charges, and gives any maximum of the density on a bond between two like atoms of a non-metal or metalloid to those atoms.", "Electrons between the atoms, as in an electride, count as an atom's unless the density has a maximum there."], "values": {"mean_charges_e": {"Sr": 1.24, "La": 1.12, "Zn": -1.16}, "charges_of_unlike_sites_e": {"Zn1": -1.09, "Zn2": -1.2}, "mean_basin_volumes_Å3": {"Sr": 21.9, "La": 25.9, "Zn": 30.2}}, "structure": {"cell": {"a": 3.8, "c": 11.368}, "sites": [["Sr", "1a", 0, 0, 0], ["La", "2g", 0, 0, 0.3393], ["Zn", "1d", 0.5, 0.5, 0.5], ["Zn", "2h", 0.5, 0.5, 0.1832]], "relaxed_in": "r²SCAN", "starting_structure": "a calculated one from the Alexandria database"}, "ground_state": {"method": "r²SCAN", "program": "our DFT code", "energy_above_hull_meV_per_atom": 27, "magnetic_order": "none"}, "run_times": {"this_property": ["Our DFT code, r²SCAN single point with Bader charges (6 atoms, 486 k-points): 21 s on 4 vCPUs (AMD EPYC)."]}}